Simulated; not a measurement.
{"formula": "NaNi2NpO6", "space_group": "R3", "property": "relaxed structure and formation energy", "method": {"name": "r²SCAN+U (U = 2.4 eV on Ni)", "program": "dft", "known_error": "On oxides and halides with a U in our tests, it missed measured formation enthalpies by 0.03 eV per atom and volumes by 1% on average."}, "notes": ["A learned potential took the relaxation's first steps, and DFT finished it. No distortion of lower symmetry was looked for, except any that an order of spins or orbitals brings, so the crystal may be unstable against one.", "The values with spin–orbit coupling rest on a further run, with no atom moved and the spins started along c. All the others leave it out. With Pa to Cm we haven't tested the coupling's effect on the formation energy against measurement, and it can differ much between functionals and between programs.", "The hull is built from a list of measured and predicted phases of these elements, in the same method. Most of those were relaxed by a learned potential and then loosely by DFT, which in a few left the potential's cell as it was.", "The energies of the metals with a U, and of O₂, F₂ and Cl₂, each have a shift that is fitted to measured formation enthalpies.", "A label such as Ni1 counts that element's sites, in the structure's order.", "The formation energy is relative to bcc Na, Ni's fitted energy, α-Np and O₂'s fitted energy.", "Our list of phases has no other structure of this formula, so none was compared.", "Neptunium has no stable isotope, so this crystal is radioactive.", "Its gap is called direct or indirect in the zone of the magnetic cell, which is twice as large as the crystal's primitive cell and folds its bands.", "In our tests on oxides of divalent Mn or Ni, the gap in r²SCAN with a U was mostly too narrow, by up to 1.8 eV.", "With spin–orbit coupling a gap in r²SCAN+U is usually too narrow, so it needn't be nearer the real one than the gap without.", "r²SCAN+U can choose the wrong magnetic order, or give one to a crystal that really has none."], "values": {"formation_energy_eV_per_atom": -1.998, "energy_above_hull_meV_per_atom": 116, "band_gap_eV": 0.88, "gap_is_direct": false, "least_direct_gap_eV": 0.92, "density_g_per_cm3": 6.72, "volume_Å3_per_atom": 11.69, "magnetic_order": "antiferromagnetic", "kind_of_order_is_decided_in_this_method": true, "net_moment_μB_per_formula_unit": 0.0, "formation_energy_with_spin_orbit_eV_per_atom": -2.038, "band_gap_with_spin_orbit_eV": 0.7, "dimensions_of_bonding": 3, "is_polar": true, "nearest_neighbours_Å": {"Ni–O": 2.01, "Np–O": 2.01, "Na–O": 2.24}, "neighbours": {"Na": "6 O (3 at 2.24 and 3 at 2.40 Å) [NaO₆ octahedron, angles 77 to 105°]", "Ni1": "6 O (3 at 2.03 and 3 at 2.13 Å) [NiO₆ octahedron, angles 82 to 96°]", "Ni2": "6 O (3 at 2.01 and 3 at 2.20 Å) [NiO₆ octahedron, angles 74 to 98°]", "Np": "6 O (3 at 2.01 and 3 at 2.04 Å) [NpO₆ octahedron, angles 83 to 99°]", "O1": "2 Ni at 2.01 and 2.13 Å, 1 Np at 2.04 Å and 1 Na at 2.40 Å", "O2": "1 Np at 2.01 Å, 2 Ni at 2.03 and 2.20 Å and 1 Na at 2.24 Å"}, "shortest_distances_of_other_pairs_Å": {"Ni–Np": 2.88, "Na–Ni": 2.9, "Na–Np": 3.76, "Ni–Ni": 3.77}, "lowest_mixture_of_other_formulas": [{"formula": "Na2Np2O7", "space_group": "C2/m", "share_of_atoms": 0.55, "formation_energy_eV_per_atom": -2.935, "structure_is_by_analogy": true}, {"formula": "Ni7O8", "space_group": "Fm-3m", "share_of_atoms": 0.429, "formation_energy_eV_per_atom": -1.166, "structure_is_from": "our own calculations"}, {"formula": "O2", "share_of_atoms": 0.021}], "energy_above_that_mixture_meV_per_atom": 116}, "structure": {"cell": {"a": 5.28, "c": 14.531}, "sites": [["Na", "3a", 0, 0, 0], ["Ni", "3a", 0, 0, 0.1995], ["Ni", "3a", 0, 0, 0.7137], ["Np", "3a", 0, 0, 0.5158], ["O", "9b", 0.0073, 0.3365, 0.7814], ["O", "9b", 0.0664, 0.7091, 0.2716]], "relaxed_in": "r²SCAN+U (U = 2.4 eV on Ni)", "before_relaxation": {"source": "a calculated one from the Alexandria database", "space_group": "R3", "cell": {"a": 5.346, "c": 14.698}, "sites": [["Na", "3a", 0, 0, 0], ["Ni", "3a", 0, 0, 0.201], ["Ni", "3a", 0, 0, 0.7161], ["Np", "3a", 0, 0, 0.5169], ["O", "9b", 0.0046, 0.3362, 0.7825], ["O", "9b", 0.067, 0.7082, 0.2717]]}}, "notes_on_the_results": {"notes": ["Through its 6 O, Na shares a face with 1 Ni, edges with 3 Ni, and corners with 3 Ni and 6 Np. Through its 6 O, Ni1 shares a face with 1 Na, edges with 3 Np, and corners with 3 Na and 6 Ni (Ni–O–Ni 131 to 144°). Through its 6 O, Ni2 shares a face with 1 Np, edges with 3 Na, and corners with 6 Ni (Ni–O–Ni 131 to 144°) and 3 Np. Through its 6 O, Np shares a face with 1 Ni, edges with 3 Ni, and corners with 6 Na and 3 Ni.", "Occupations of the d shells' natural orbitals, out of 1 for each spin, with U = 2.4 eV on Ni: Ni1, majority 0.99 × 5 and minority 0.99 × 3, 0.16 × 2; Ni2, majority 1.00 × 2, 0.99 × 3 and minority 0.99 × 2, 0.98, 0.15 × 2."]}, "run_times": {"relaxation_and_ground_state": ["The learned potential PET-OMat, first guess at the structure, which DFT may not use (10 atoms): 13 s on 4 vCPUs (AMD EPYC).", "r²SCAN+U single point, 8 runs: from 24 s (10 atoms, 100 k-points, spin-polarised, light settings) to 95 s (10 atoms, 7×7×7 k-mesh, spin-polarised) on 4 vCPUs (Intel Xeon), summing to 5.6 min.", "r²SCAN+U single point, 9 runs (spin-polarised): from 17 s (20 atoms, 64 k-points, light settings) to 55 s (20 atoms, 196 k-points) on 16 vCPUs (Intel Xeon), summing to 4.3 min.", "r²SCAN+U relaxation, 3 runs (spin-polarised): from 77 s (10 atoms, 196 k-points, 7 steps) to 7.9 min (20 atoms, 98 k-points, 8 steps) on 16 vCPUs (Intel Xeon), summing to 11 min.", "r²SCAN+U single point with band energies, 3 runs (20 atoms, spin-polarised): from 33 s (50 k-points, bands at 10 k-points) to 1.7 min (196 k-points, bands at 99 k-points) on 16 vCPUs (Intel Xeon), summing to 3.3 min.", "r²SCAN+U+SOC single point with band energies, 2 runs (20 atoms, 50 k-points): 2.7 min (bands at 10 k-points) and 21 min (with a search for the band edges over many further k-points) on 16 vCPUs (Intel Xeon).", "Together these used 12 vCPU-hours."]}}